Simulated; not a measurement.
{"formula": "Cu7Si", "space_group": "Fm-3m", "property": "Raman spectrum", "method": {"name": "harmonic modes at Γ, from force constants by perturbation theory in r²SCAN", "program": "The DFT code, with our own scripts for the modes and their symmetries", "known_error": "In our tests on 8 metals, half of 23 measured Raman lines were met within 2.1%, but three were 13 to 15% off."}, "notes": ["The k-points can move a metal's low modes far: in our tests a denser mesh raised one by half in one metal, and made a large imaginary one real in another."], "structure": {"cell": {"a": 7.167}, "sites": [["Cu", "4a", 0, 0, 0], ["Cu", "24d", 0, 0.25, 0.25], ["Si", "4b", 0.5, 0.5, 0.5]], "relaxed_in": "r²SCAN", "starting_structure": "a calculated one from the Alexandria database"}, "values": {"lines_allowed_by_symmetry": 0, "strongest_line_cm-1": null, "strongest_line_percent_of_area": null, "strongest_line_efficiency_1e-9_per_cm_per_sr": 0, "total_efficiency_1e-9_per_cm_per_sr": 0, "lines": [], "optical_modes_by_where_symmetry_allows_them": {"infrared": "4T1u", "neither Raman nor infrared": "A2u + Eu + 2T2u"}}, "ground_state": {"method": "r²SCAN", "program": "dft", "energy_above_hull_meV_per_atom": 12, "magnetic_order": "none"}, "notes_on_the_results": {"notes": ["There is no first-order Raman line. Weaker scattering by pairs of phonons isn't calculated.", "A separate calculation of its harmonic spectrum, by frozen waves, found no imaginary mode at its own wavevectors."]}, "run_times": {"this_property": ["r²SCAN DFPT Γ-point phonons with their ground state (8 atoms, 1,024 k-points): 7.5 min on 16 vCPUs (AMD EPYC)."]}}